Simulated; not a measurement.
{"film": "amorphous Ga–Zn oxide (Ga:Zn = 2:1)", "defect": "one added H", "method": "Plane-wave PAW DFT in VASP 6.6.1, with the potentials In_d, Ga_d_GW, Zn, O and H, at 450 eV, in a periodic amorphous cell of about 72 metal atoms, made self-consistent at the one k-point (¼, ¼, ¼). Each run begins with a rough one in PBEsol, which in a charged cell gives a BRMIX warning, as it starts from neutral atoms. Every run is a single point at a structure that r²SCAN relaxed in our DFT code, in a cell that a learned potential had quenched. A defect's structure is a minimum from a search about one site. It needn't be the lowest there, nor its charge the stable one. The cell has one defect for about 100 O, and a uniform background cancels any charge. Its O are matched to the perfect film's by the least movement, which also names any vacant site, and a distance from the defect is from the nearest of that site and its H. r²SCAN and LAK are meta-GGAs, and HSE06 is a screened hybrid. A quadrupole coupling, as NMR sees it, is C_Q = eQV_zz/h, where V_zz is the largest principal value in size of the electric field gradient at the nucleus, with the atoms at rest and no spin. η is that tensor's asymmetry, from 0 to 1, and near 1 the sign of C_Q means little. Q is 2.85783 for ²H, −25.58 for ¹⁷O, 772 for ¹¹⁵In, 107 for ⁷¹Ga and 122 for ⁶⁷Zn, in mb (Pyykkö, Mol. Phys. 116, 1328, 2018), the last good to 8%. The cores are frozen, so their polarisation is left out. The atoms described are any H, any hydroxyl's O, the nearest metal to any H on metal and, where electrons are trapped, the nearby metal or pair of metals whose spheres gain most s electrons in r²SCAN. Beside an H, those must also match the metals that hold the electrons in our DFT code. If that leaves no O or no metal, the most changed one is added, which is that within 4 Å whose 1s level the defect moves most, up or down. In, Ga and Zn count as bonded to O within 2.65, 2.35 and 2.5 Å, and to H within 2.45, 2.2 and 2.25, and H to O within 1.3.", "film's_making": "The film is modelled by 8 cubic, periodic and stoichiometric cells of 168 atoms, with no surface and no hydrogen of their own. A learned potential cooled each from a melt, at 10 K/ps from 1,900 to 700 K, at no pressure. r²SCAN relaxed the cells to zero pressure, though a cube keeps a shear stress of about 1 GPa, and aged them: it put a vacancy (neutral, and +2) or a proton at each O, or a hydride beside each metal atom, relaxed, undid that and relaxed again, and kept any form that was over 0.04 eV lower with no O–O or metal–metal bond. A wider search can still find lower ones. A sputtered or ALD film isn't made so, and its structure may differ.", "known_errors": "Against PySCF's r²SCAN with all electrons in 11 small molecules, the gradients at In, Ga and Zn were on average 10 to 12% too small with the usual potentials, and 2 to 4% with semicore ones, which free the next s and p shells. With either they were about 4% too small at O, and 3% too large at H. In four cells of amorphous InGaZnO₄, semicore potentials raised In's by 10%, Ga's by 9% and Zn's by 4%. No value here is corrected for that. In five defects' cells with the usual potentials, a cutoff of 600 eV or four k-points moved an element's in r²SCAN by under 1% on average. No larger cell was tried, and no second code has repeated a film.", "lab_check": "Against seven measured couplings of Zn, Ga and O in crystalline oxides and hydroxides, r²SCAN's median miss was 20%, which misses our bar of 15%, LAK's 20% and HSE06's 18%. r²SCAN's were 20 to 26% too small at three Ga, 43% at the one Zn, and up to 17% too large at three O. With semicore potentials, which we tried afterwards, its median miss was 18%. We found none at In or H, or in a film.", "series": "Quadrupole couplings: added H atoms in amorphous Ga–Zn oxide (Ga:Zn = 2:1)", "cell": {"name": "cell 2, site 87", "atoms_with_no_defect": "Ga48 Zn24 O96", "side_Å": 12.77, "film's_density_g/cm³": 5.08}, "charge": "−1", "hydrogen_is": "H on metal", "atoms_within_4_Å_of_the_defect_or_described_below,_by_their_numbers_in_this_cell,_xyz_in_Å": "H 168: 0.00 0.00 0.00; Zn 53: 0.16 0.11 1.57; Zn 58: 0.90 -1.22 -0.75; Zn 55: -2.08 -0.45 -1.12; O 94: -0.66 -1.58 -1.78; O 107: -2.57 0.51 0.55; O 129: 2.28 -0.06 -1.45; O 87: 1.37 1.58 1.79; Zn 59: 1.48 1.64 -1.66; O 148: -0.93 2.80 0.38; O 91: -0.19 2.11 -2.33; O 101: -0.39 -0.84 3.02; O 90: 1.91 -2.58 0.17; Ga 46: -2.45 2.16 1.38; Ga 11: 0.27 3.09 2.02; Ga 35: -1.06 3.37 -1.32; Zn 48: -1.68 -2.15 2.69; O 130: -2.82 0.45 -2.67; Zn 70: -1.27 1.10 -3.57; O 85: -0.60 -3.52 1.74; O 92: -3.58 -1.67 -0.51", "about_this_form": ["This form came from a search for H on metal, which usually isn't the lowest at this charge: in r²SCAN a hydroxyl beside a metal–metal bond is often lower.", "The film doesn't go back once this defect is undone, so its changes include a lasting rearrangement."], "nuclei": [{"nucleus": "²H of atom 168", "is": "an H on metal", "neighbours_(and_how_many_O_each_metal_has)": "Zn at 1.58 Å (2 O), Zn at 1.69 Å (3 O); nearest O at 2.47 and 2.68 Å", "C_Q_MHz": {"r²SCAN": 0.066, "LAK": 0.068, "HSE06": 0.067}, "η": {"r²SCAN": 0.53, "LAK": 0.52, "HSE06": 0.54}}, {"nucleus": "¹⁷O of atom 94", "is": "the most changed O within 4 Å", "neighbours_(and_how_many_O_each_metal_has)": "Ga at 1.80 Å (4 O), Zn at 1.90 Å (3 O), Zn at 1.93 Å (4 O)", "from_the_defect_Å": 2.47, "in_the_perfect_film": "Ga at 1.83 Å (4 O), Zn at 1.84 Å (3 O), Zn at 1.93 Å (4 O)", "moved_from_there_Å": 0.13, "in_the_perfect_film_in_r²SCAN": {"C_Q_MHz": 5.78, "η": 0.36}, "C_Q_MHz": {"r²SCAN": 4.63, "LAK": 4.18, "HSE06": 4.84}, "η": {"r²SCAN": 0.54, "LAK": 0.54, "HSE06": 0.57}}, {"nucleus": "⁶⁷Zn of atom 53", "is": "the nearest metal to an H on metal", "neighbours": "O at 1.82 and 1.92 Å; H at 1.58 Å; nearest metal Zn at 2.78 Å", "from_the_defect_Å": 1.58, "in_the_perfect_film": "O at 1.81, 1.90, 2.14 and 2.16 Å; nearest metal Ga at 2.71 Å", "moved_from_there_Å": 0.78, "in_the_perfect_film_in_r²SCAN": {"C_Q_MHz": -42.0, "η": 0.27}, "C_Q_MHz": {"r²SCAN": 56.6, "LAK": 57.5, "HSE06": 57.8}, "η": {"r²SCAN": 0.42, "LAK": 0.41, "HSE06": 0.46}}], "other_atoms_within_4_Å": {"columns": "the atom (and its neighbours), its distance from the defect in Å, C_Q in MHz in the perfect film in r²SCAN, the same here in r²SCAN, LAK and HSE06, and η here in r²SCAN", "rows": ["Zn 58 (3 O and 1 H, was 3 O) 1.69 61.5 19.2 19.2 19.1 0.84", "Zn 55 (4 O) 2.40 21.1 20.6 20.9 20.8 0.53", "O 107 (Ga2Zn) 2.68 4.57 4.07 3.78 4.29 0.50", "O 129 (GaZn2) 2.70 4.71 -3.49 -3.28 -3.65 0.94", "O 87 (Ga2Zn, was GaZn2) 2.75 4.07 4.75 4.49 4.91 0.60", "Zn 59 (4 O) 2.76 24.9 -30.7 -30.9 -32.0 0.81", "O 148 (Ga3) 2.97 4.63 5.01 4.65 5.18 0.61", "O 91 (GaZn2) 3.15 5.39 5.69 5.33 5.84 0.12", "O 101 (Zn3) 3.16 5.22 4.60 4.30 4.77 0.23", "O 90 (Ga2Zn) 3.21 5.31 5.41 4.91 5.65 0.59", "Ga 46 (5 O) 3.54 9.2 -16.1 -16.2 -16.6 0.64", "Ga 11 (5 O) 3.70 15.1 -13.4 -13.5 -13.8 0.28", "Ga 35 (4 O) 3.77 22.2 22.2 22.3 23.1 0.47", "Zn 48 (4 O) 3.83 31.2 33.4 33.8 33.7 0.32", "O 130 (GaZn2) 3.91 -3.93 -3.62 -3.44 -3.77 0.73", "Zn 70 (4 O) 3.95 28.4 26.9 27.2 27.3 0.23", "O 85 (Ga2Zn) 3.97 5.28 5.15 4.85 5.31 0.75", "O 92 (Ga2Zn) 3.98 -4.83 -4.69 -4.33 -4.92 0.82"]}, "run_times": ["r²SCAN ground state, with core levels and field gradients, in VASP, 2 runs (168 to 169 atoms): 451 to 457 s each on 16 vCPUs (AMD EPYC, Intel Xeon).", "LAK ground state, with core levels and field gradients, in VASP (169 atoms): 804 s on 16 vCPUs (AMD EPYC).", "HSE06 ground state, with core levels and field gradients, in VASP (169 atoms): 3,836 s on 16 vCPUs (AMD EPYC)."]}